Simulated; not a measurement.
{"formula": "Tl4La3InS8", "space_group": "R-3m", "property": "Bader charges", "method": {"name": "r²SCAN+rVV10, with Bader's analysis of the density", "program": "our DFT code", "known_error": "In our tests on over 100 crystals, our DFT code's and VASP's mean charges of an element differed by 0.01 e in the median, and by about 0.3 e at most, in perchlorates, where our DFT code's match a calculation with all the electrons."}, "notes": ["Sites are numbered by element in the order of the structure's list, and are given only where an element's atoms differ by 0.05 e or more.", "A Bader charge is not an oxidation state: in a salt it's usually smaller, and in an alloy it also counts how the atoms share the space.", "Our own script averages the atoms' charges, and gives any maximum of the density on a bond between two like atoms of a non-metal or metalloid to those atoms.", "The values leave out spin–orbit coupling."], "caution": "The crystal's structure or ground state is in some doubt; see the notes after the results.", "structure": {"cell": {"a": 8.301, "c": 22.264}, "sites": [["Tl", "3a", 0, 0, 0], ["Tl", "9e", 0.5, 0, 0], ["La", "9d", 0.5, 0, 0.5], ["In", "3b", 0, 0, 0.5], ["S", "6c", 0, 0, 0.2368], ["S", "18h", 0.1575, 0.8425, 0.5681]], "relaxed_in": "r²SCAN+rVV10", "starting_structure": "a calculated one from the Alexandria database"}, "values": {"mean_charges_e": {"Tl": 0.6, "La": 1.9, "In": 1.42, "S": -1.19}, "charges_of_unlike_sites_e": {"S1": -1.24, "S2": -1.17}, "mean_basin_volumes_Å3": {"Tl": 30.8, "La": 21.1, "In": 16.5, "S": 30.0}}, "ground_state": {"method": "r²SCAN+rVV10", "program": "our DFT code", "energy_above_hull_meV_per_atom": 56, "magnetic_order": "none"}, "notes_on_the_results": {"notes": ["The remaining notes are on the crystal's structure and ground state.", "In r²SCAN+rVV10, a gap as narrow as this crystal's is often half the real one, or less."]}, "run_times": {"this_property": ["Our DFT code, r²SCAN+rVV10 single point with Bader charges (16 atoms, 108 k-points): 64 s on 4 vCPUs (Intel Xeon)."]}}